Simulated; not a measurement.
{"formula": "Sr3Mg2As4", "space_group": "C2/m", "property": "Bader charges", "method": {"name": "r²SCAN+rVV10, with Bader's analysis of the density", "program": "our DFT code", "known_error": "In our tests on over 100 crystals, our DFT code's and VASP's mean charges of an element differed by 0.01 e in the median, and by about 0.3 e at most, in perchlorates, where our DFT code's match a calculation with all the electrons."}, "notes": ["Sites are numbered by element in the order of the structure's list, and are given only where an element's atoms differ by 0.05 e or more.", "A Bader charge is not an oxidation state: in a salt it's usually smaller, and in an alloy it also counts how the atoms share the space.", "Our own script averages the atoms' charges, and gives any maximum of the density on a bond between two like atoms of a non-metal or metalloid to those atoms.", "Electrons between the atoms, as in an electride, count as an atom's unless the density has a maximum there."], "caution": "The crystal's structure or ground state is in some doubt; see the notes after the results.", "values": {"mean_charges_e": {"Sr": 1.42, "Mg": 1.57, "As": -1.85}, "charges_of_unlike_sites_e": {"As1": -2.23, "As2": -1.46}, "mean_basin_volumes_Å3": {"Sr": 20.0, "Mg": 6.9, "As": 40.6}}, "structure": {"cell": {"a": 16.299, "b": 4.422, "c": 7.064, "beta": 111.91}, "sites": [["Sr", "2a", 0, 0, 0], ["Sr", "4i", 0.1398, 0, 0.5617], ["Mg", "4i", 0.3246, 0, 0.021], ["As", "4i", 0.2084, 0, 0.2003], ["As", "4i", 0.4916, 0, 0.3165]], "relaxed_in": "r²SCAN+rVV10", "starting_structure": "a calculated one from the Alexandria database"}, "ground_state": {"method": "r²SCAN+rVV10", "program": "our DFT code", "energy_above_hull_meV_per_atom": 41, "magnetic_order": "none"}, "notes_on_the_results": {"notes": ["The remaining notes are on the crystal's structure and ground state.", "The ground state's bands, in r²SCAN+rVV10, touch or overlap only slightly, and that functional can close a real gap."]}, "run_times": {"this_property": ["Our DFT code, r²SCAN+rVV10 single point with Bader charges (9 atoms, 384 k-points): 17 s on 16 vCPUs (AMD EPYC)."]}}